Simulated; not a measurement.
{"formula": "LaNiC2", "space_group": "Amm2", "property": "relaxed structure and ground state", "method": {"name": "BLYP", "program": "dft", "in_general": "The crystal is relaxed with density functional theory in a plane-wave PAW code, using BLYP, a GGA functional, with spin. DFT starts from a learned potential's guess (PET-MAD or PET-OMat) where that lies near the starting structure, and from the starting structure too where the guess goes far. A few collinear magnetic orders are tried wherever a moment survives, and the relaxation keeps the starting symmetry unless such an order lowers it. All this is at 0 K, for perfectly ordered crystals, without zero-point energy, spin–orbit coupling, a Hubbard U or long-range dispersion forces."}, "structure": {"cell": {"a": 4.079, "b": 4.612, "c": 6.267}, "sites": [["La", "2a", 0, 0, 0], ["Ni", "2b", 0.5, 0, 0.3836], ["C", "4e", 0.5, 0.1463, 0.6971]], "relaxed_in": "BLYP", "starting_structure": "a calculated one from the Materials Project", "before_relaxation": {"space_group": "Amm2", "cell": {"a": 3.997, "b": 4.539, "c": 6.119}, "sites": [["La", "2a", 0, 0, 0], ["Ni", "2b", 0.5, 0, 0.389], ["C", "4e", 0.5, 0.1496, 0.6991]]}}, "values": {"volume_Å3_per_atom": 14.74, "density_g_per_cm3": 6.24, "formation_energy_eV_per_atom": -0.271, "band_gap_eV": 0.0, "magnetic_order": "none"}, "notes_on_the_results": {"notes": ["Relaxed LaNiC₂: space group Amm2, 4 atoms in the primitive cell, 14.74 Å³ per atom, 6.24 g/cm³", "Neighbours: La has 8 C (4 at 2.87 and 4 at 2.89 Å), 6 Ni (2 at 3.15 and 4 at 3.16 Å) and 4 La at 3.89 Å. Ni has 4 C (2 at 2.01 and 2 at 2.08 Å) and 6 La (2 at 3.15 and 4 at 3.16 Å). C has 1 C at 1.35 Å, 2 Ni at 2.01 and 2.08 Å and 4 La (2 at 2.87 and 2 at 2.89 Å). The shortest Ni–Ni distance is 3.89 Å.", "Formation energy: −0.271 eV per atom, from double hcp La (space group P6_3/mmc), ferromagnetic fcc Ni (space group Fm-3m) and graphite (space group P6_3/mmc).", "Magnetism: no moments. No lower state came from starting with parallel or opposed spins.", "Band gap (BLYP): none, so it is a metal. The density of states at the Fermi level, averaged over about 0.1 eV, is 0.58 per eV per atom."]}, "run_times": {"this_calculation": ["BLYP single point, 10 runs: from 4 s (4 atoms, 576 k-points, light settings) to 10 s (8 atoms, 288 k-points, spin-polarised, light settings) on 4 vCPUs (AMD EPYC), summing to 73 s.", "BLYP relaxation (4 atoms, 640 k-points, 6 steps): 17 s on 4 vCPUs (AMD EPYC).", "BLYP relaxation (4 atoms, 3,600 k-points, 4 steps): 10 s on 16 vCPUs (AMD EPYC).", "BLYP single point with band energies (4 atoms, 800 k-points, bands at 581 k-points): 11 s on 4 vCPUs (AMD EPYC).", "Together these used 9.4 vCPU-minutes."]}}